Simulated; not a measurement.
{"formula": "Cr3Mn", "space_group": "P4/mmm", "property": "magnetic ordering temperature, exchange couplings and magnons", "method": {"name": "r²SCAN linear response, with a classical Monte Carlo", "program": "The DFT code and UppASD 6.0.2"}, "notes": ["The spins are turned slightly, with all the electrons free to relax, and the energy is mapped on E = −Σ J e·e over pairs of unit vectors, so a positive J favours parallel spins.", "The Curie–Weiss temperature is much rougher than an ordering temperature, and can have the wrong sign where couplings compete.", "A coupling's neighbours are the number of such pairs that an atom of its first site has, on average.", "An element's sites are numbered as they come in the structure.", "The remaining notes are on the crystal's structure and ground state.", "r²SCAN puts the magnetic metals Cr, Fe and Co too low in energy beside many of their compounds, so one that has been made can seem unstable, most of all where that element is among its competing phases.", "r²SCAN can give a metal moments that are too large, or that the real one lacks, and can choose the wrong order.", "r²SCAN's large moments on Cr made several metals' volumes over 5% too large in our tests."], "caution": "Some of these results are doubtful; see the notes after them.", "structure": {"cell": {"a": 4.253, "c": 2.985}, "sites": [["Cr", "1a", 0, 0, 0], ["Cr", "2e", 0, 0.5, 0.5], ["Mn", "1c", 0.5, 0.5, 0]], "relaxed_in": "r²SCAN", "starting_structure": "a calculated one from the Alexandria database"}, "values": {"curie_temperature_K": 2770, "mean_field_temperature_K": 3850, "curie_weiss_temperature_K": -5500, "model_keeps_the_order": true, "magnon_bandwidth_meV": 806, "spin_wave_stiffness_meV_Å2": 9060, "exchange_stiffness_pJ_per_m": 61, "mean_spins_with_what_they_induce_μB": {"Cr1": 2.96, "Cr2": 2.8, "Mn": 3.54}, "chief_couplings": [{"pair": "Cr1–Cr2", "distance_Å": 2.6, "neighbours": 8, "spins": "opposed", "J_meV": -174.2}, {"pair": "Cr2–Mn", "distance_Å": 2.6, "neighbours": 4, "spins": "opposed", "J_meV": -66.8}, {"pair": "Cr2–Mn", "distance_Å": 4.98, "neighbours": 8, "spins": "opposed", "J_meV": -13.3}, {"pair": "Cr1–Cr1", "distance_Å": 2.99, "neighbours": 2, "spins": "parallel", "J_meV": -5.0}, {"pair": "Cr2–Cr2", "distance_Å": 2.99, "neighbours": 2, "spins": "parallel", "J_meV": -28.9}, {"pair": "Cr2–Cr2", "distance_Å": 3.01, "neighbours": 4, "spins": "parallel", "J_meV": -35.1}, {"pair": "Mn–Mn", "distance_Å": 2.99, "neighbours": 2, "spins": "parallel", "J_meV": -45.6}, {"pair": "Mn–Mn", "distance_Å": 4.25, "neighbours": 4, "spins": "parallel", "J_meV": -24.7}, {"pair": "Cr1–Mn", "distance_Å": 3.01, "neighbours": 4, "spins": "parallel", "J_meV": -63.9}, {"pair": "Cr1–Mn", "distance_Å": 4.24, "neighbours": 8, "spins": "parallel", "J_meV": -14.7}]}, "ground_state": {"method": "r²SCAN", "program": "dft", "energy_above_hull_meV_per_atom": 29, "magnetic_order": "ferrimagnetic"}, "notes_on_the_results": {"notes": ["Its ordering temperature is far above any that has been measured, so it is probably much too high.", "In this calculation it is a metal.", "All of one atom's couplings add up to: Cr1 +1180, Cr2 +934, Mn +279 meV. In such a sum each counts as positive where it favours this order. The model fades them out between 12 and 24 Å, and each sum is of the faded ones, though the chief couplings are given whole. In the model, parallel spins lie 1140 meV per spin above this order, with the structure held.", "In the model this order is stable against every small turn, so no spiral, canting or other order lies lower.", "Couplings that oppose this order cancel 40% of those that favour it. The Monte Carlo's figure is sensitive to errors in that share. In a ferrimagnet the Curie–Weiss temperature describes only the susceptibility far above the transition, and says little about the transition itself.", "The magnons are from linear spin-wave theory without anisotropy. The higher magnons would be broadened by the electrons' spin flips.", "The response is on a k-mesh of 1,728 points, with a smearing of 0.1 eV.", "A metal's distant couplings converge slowly. In our test on 142 metals of up to 16 atoms, by the force theorem, a k-mesh 1.5 times as fine, with the couplings faded out by 36 Å, changed the mean-field temperature by a median 1%. It changed those stiffnesses and magnon speeds that we would give as values by a median 3%, and one in ten by over 14%, and it reversed the order's stability against small turns in 9 of the metals."]}, "run_times": {"this_property": ["r²SCAN single point (4 atoms, 300 k-points, spin-polarised, light settings): 7 s on 4 vCPUs (Intel Xeon).", "r²SCAN single point with exchange couplings (4 atoms, 1,728 k-points, spin-polarised): 15 min on 4 vCPUs (Intel Xeon).", "UppASD, classical Heisenberg Monte Carlo temperature scan with the model's ground state and spin waves (4 spins and 8,560 couplings per cell, supercells of some thousands of spins): 18 min on 4 vCPUs (AMD EPYC).", "Together these used 2.2 vCPU-hours."]}}